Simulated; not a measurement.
{"material": "amorphous Al₀.₆La₀.₄O₁.₅ on monolayer MoS₂", "family": "amorphous insulators on monolayer channels", "design": {"channel": "MoS2", "host": "Al", "guest": "La", "share": 0.4, "nitrogen": 0}, "what": "one cell of amorphous Al₀.₆La₀.₄O₁.₅", "formula": "Al25La17O63", "method": "Quenched from the melt with the learned potential PET-MAD, which also gave the vibrations, and relaxed with its cell in r²SCAN (our DFT code). The gap with vibrations is from one snapshot, so its difference from the gap at rest is noisy. A gap is at Γ. It passes over one filled level for every 20 anions, and up to as many empty ones that are spread over fewer than ten atoms. The optical permittivity is from r²SCAN in VASP.", "check_against_measurements": {"summary": "This method failed its check, against 20 barriers for holes by photoemission on MoS₂ and WS₂ of one or more layers. A change of insulator was 1.31 eV off (root mean square), where 0.5 was allowed and predicting no change gives 1.28. The values were 1.0 eV off, and the worst, one each of TiO₂ and ZnO, 2.5 eV. Three changes of channel on silica were 0.95 eV off, against 0.57. Six conduction edges by internal photoemission were from 0.4 eV too low to 1.4 eV too high. These figures are from before hydrogen was tethered to the anions in the melt. The channel's gap, which the barrier for electrons subtracts, is unchecked, as are the density, the permittivity and the bonds.", "properties": {}}, "caveats": ["By our own rule, a cell is partly crystallised if its cations' strongest Bragg peak is over half a perfect crystal's. Glassy ones have 0.15 to 0.4 of it, and some lie between.", "The hybrid's gaps of these glasses can miss those of real films by about 2 eV either way. Silica's is 9.9 eV against a measured 8.9 (Afanas'ev and Stesmans, 2000)."], "quench_ps": 13.8, "partly_crystallised": false, "density_g_cm3": 4.376, "optical_permittivity_zz": 3.227, "gap_ev": {"r2scan": 4.285, "hse06": 5.285, "dielectric_dependent_pbe0": 6.564, "dielectric_dependent_pbe0_with_vibrations": 6.291}, "cations": {"Al": {"anions_around": 4.16, "median_bond_angstrom": 1.768}, "La": {"anions_around": 6.824, "median_bond_angstrom": 2.494}}, "largest_force_left_ev_angstrom": 0.045, "structure_from_learned_potential": {"lattice_angstrom": [[11.504, 0.0, 0.0], [0.0, 11.504, 0.0], [0.0, 0.0, 11.504]], "sites_fractional": [["O", 0.3812, 0.0307, 0.8385], ["O", 0.4535, 0.4919, 0.4979], ["O", 0.4907, 0.9532, 0.213], ["O", 0.9478, 0.9677, 0.2492], ["O", 0.7991, 0.5144, 0.859], ["O", 0.1713, 0.3898, 0.0176], ["La", 0.1662, 0.0355, 0.558], ["La", 0.4523, 0.2865, 0.5422], ["Al", 0.805, 0.6507, 0.7947], ["O", 0.6647, 0.339, 0.5047], ["Al", 0.5647, 0.2689, 0.0525], ["O", 0.3635, 0.424, 0.8578], ["O", 0.2704, 0.9003, 0.6564], ["La", 0.589, 0.0426, 0.8339], ["La", 0.3758, 0.8128, 0.5052], ["O", 0.7391, 0.9415, 0.153], ["Al", 0.1694, 0.4131, 0.484], ["La", 0.7534, 0.3621, 0.7025], ["O", 0.6797, 0.7379, 0.817], ["O", 0.1739, 0.443, 0.6306], ["Al", 0.357, 0.541, 0.3856], ["Al", 0.5973, 0.9773, 0.1068], ["Al", 0.4605, 0.5363, 0.9409], ["O", 0.0538, 0.6474, 0.5707], ["O", 0.3229, 0.6443, 0.6162], ["O", 0.5463, 0.4426, 0.6966], ["Al", 0.8986, 0.0548, 0.3681], ["O", 0.1508, 0.2023, 0.2342], ["O", 0.1426, 0.0056, 0.0436], ["O", 0.9286, 0.442, 0.6737], ["Al", 0.6435, 0.7421, 0.9664], ["O", 0.3493, 0.4915, 0.2403], ["O", 0.2935, 0.8098, 0.8814], ["O", 0.4236, 0.6781, 0.3635], ["La", 0.1012, 0.8888, 0.8908], ["O", 0.2376, 0.7543, 0.1807], ["Al", 0.3316, 0.159, 0.7773], ["O", 0.5625, 0.4047, 0.9453], ["O", 0.9796, 0.009, 0.4865], ["Al", 0.4946, 0.3633, 0.8138], ["O", 0.7107, 0.9071, 0.6331], ["O", 0.539, 0.938, 0.4535], ["O", 0.3322, 0.5992, 0.0061], ["La", 0.821, 0.7629, 0.2542], ["Al", 0.932, 0.4812, 0.3281], ["Al", 0.8154, 0.2123, 0.9498], ["Al", 0.1853, 0.5911, 0.6517], ["O", 0.0047, 0.5992, 0.0222], ["O", 0.3136, 0.9895, 0.3838], ["O", 0.1688, 0.6197, 0.801], ["La", 0.703, 0.2534, 0.3229], ["O", 0.0032, 0.6293, 0.3073], ["Al", 0.3612, 0.8952, 0.7768], ["La", 0.4342, 0.7195, 0.1702], ["O", 0.5633, 0.6811, 0.594], ["O", 0.5004, 0.873, 0.725], ["O", 0.01, 0.408, 0.2084], ["O", 0.5609, 0.6244, 0.019], ["O", 0.8879, 0.0908, 0.0131], ["O", 0.8573, 0.5399, 0.4527], ["O", 0.7503, 0.0584, 0.4104], ["O", 0.9546, 0.8484, 0.0546], ["Al", 0.6195, 0.7905, 0.6842], ["Al", 0.3001, 0.66, 0.8665], ["O", 0.2994, 0.1669, 0.6306], ["O", 0.2883, 0.3365, 0.4291], ["O", 0.1489, 0.8158, 0.4257], ["O", 0.7273, 0.2857, 0.0492], ["La", 0.0808, 0.1925, 0.0332], ["O", 0.9246, 0.7385, 0.8389], ["Al", 0.2923, 0.3296, 0.951], ["La", 0.3567, 0.2853, 0.2396], ["O", 0.7783, 0.8202, 0.4326], ["La", 0.6517, 0.5632, 0.4294], ["O", 0.6568, 0.6507, 0.2523], ["O", 0.563, 0.3352, 0.1927], ["O", 0.9393, 0.2948, 0.9138], ["La", 0.9193, 0.8544, 0.6096], ["La", 0.1662, 0.9283, 0.238], ["O", 0.4897, 0.1711, 0.3651], ["O", 0.2272, 0.2184, 0.8695], ["Al", 0.9178, 0.7168, 0.9902], ["O", 0.0361, 0.3763, 0.4203], ["Al", 0.9216, 0.5624, 0.5844], ["O", 0.7879, 0.4413, 0.2735], ["O", 0.9127, 0.1966, 0.313], ["O", 0.0418, 0.9613, 0.7194], ["O", 0.7742, 0.6996, 0.0366], ["O", 0.8181, 0.6584, 0.6447], ["Al", 0.4613, 0.0204, 0.349], ["Al", 0.6883, 0.9366, 0.478], ["La", 0.1591, 0.5548, 0.1494], ["Al", 0.1017, 0.6741, 0.4189], ["O", 0.4407, 0.6203, 0.8069], ["Al", 0.4616, 0.5748, 0.6506], ["La", 0.7213, 0.4887, 0.0874], ["O", 0.2044, 0.5571, 0.4168], ["O", 0.578, 0.8757, 0.9915], ["O", 0.5819, 0.1109, 0.0304], ["La", 0.0244, 0.4641, 0.8607], ["Al", 0.8816, 0.9748, 0.1085], ["O", 0.4007, 0.2679, 0.0386], ["Al", 0.0366, 0.283, 0.2945], ["O", 0.7335, 0.1926, 0.8189], ["O", 0.4794, 0.2215, 0.7682]]}, "structure_after_r2scan": {"lattice_angstrom": [[11.226, 0.17, -0.188], [0.17, 11.565, 0.118], [-0.188, 0.118, 11.828]], "sites_fractional": [["O", 0.3388, 0.0341, 0.8237], ["O", 0.5185, 0.4428, 0.426], ["O", 0.4864, 0.9727, 0.2126], ["O", 0.9478, 0.9853, 0.2432], ["O", 0.8174, 0.5262, 0.8603], ["O", 0.1689, 0.393, 0.032], ["La", 0.171, 0.0338, 0.5466], ["La", 0.445, 0.292, 0.5569], ["Al", 0.8183, 0.6609, 0.7923], ["O", 0.6581, 0.2703, 0.5651], ["Al", 0.5681, 0.2652, 0.063], ["O", 0.3578, 0.4382, 0.8757], ["O", 0.293, 0.8932, 0.6256], ["La", 0.5672, 0.0568, 0.8425], ["La", 0.3593, 0.7836, 0.4794], ["O", 0.7428, 0.9474, 0.1384], ["Al", 0.1824, 0.4195, 0.4658], ["La", 0.7566, 0.351, 0.7099], ["O", 0.6842, 0.7412, 0.8183], ["O", 0.2088, 0.4237, 0.6101], ["Al", 0.3815, 0.5031, 0.3597], ["Al", 0.5927, 0.9789, 0.107], ["Al", 0.4621, 0.5412, 0.9583], ["O", 0.0626, 0.6166, 0.5587], ["O", 0.3362, 0.6236, 0.6156], ["O", 0.5336, 0.4478, 0.7039], ["Al", 0.8905, 0.0519, 0.3658], ["O", 0.1302, 0.211, 0.2442], ["O", 0.154, 0.0215, 0.0554], ["O", 0.9411, 0.4267, 0.6784], ["Al", 0.6433, 0.7424, 0.9653], ["O", 0.3474, 0.4669, 0.2182], ["O", 0.2713, 0.8118, 0.8538], ["O", 0.4379, 0.6472, 0.3515], ["La", 0.0987, 0.9255, 0.8918], ["O", 0.2394, 0.7548, 0.1942], ["Al", 0.3025, 0.1742, 0.7743], ["O", 0.5653, 0.4059, 0.9521], ["O", 0.9782, 0.9978, 0.4784], ["Al", 0.4866, 0.3714, 0.8246], ["O", 0.7182, 0.897, 0.6222], ["O", 0.5355, 0.9051, 0.4468], ["O", 0.3271, 0.6155, 0.008], ["La", 0.8185, 0.7664, 0.2397], ["Al", 0.9143, 0.5, 0.3231], ["Al", 0.8098, 0.2104, 0.9564], ["Al", 0.1985, 0.5663, 0.6473], ["O", 0.0056, 0.5969, 0.0226], ["O", 0.3073, 0.9803, 0.376], ["O", 0.1748, 0.5992, 0.7885], ["La", 0.6773, 0.2464, 0.3697], ["O", 0.0033, 0.6274, 0.3097], ["Al", 0.3525, 0.8988, 0.7611], ["La", 0.4482, 0.7391, 0.1643], ["O", 0.5628, 0.6893, 0.6092], ["O", 0.5069, 0.8883, 0.7471], ["O", 0.9457, 0.3988, 0.2089], ["O", 0.5711, 0.6235, 0.0278], ["O", 0.8985, 0.0885, 0.0034], ["O", 0.8432, 0.5052, 0.4588], ["O", 0.7385, 0.0381, 0.3982], ["O", 0.9699, 0.853, 0.0585], ["Al", 0.6195, 0.8044, 0.6898], ["Al", 0.2922, 0.6627, 0.8657], ["O", 0.2784, 0.1768, 0.6288], ["O", 0.3077, 0.3526, 0.4112], ["O", 0.1426, 0.8042, 0.4315], ["O", 0.7292, 0.2813, 0.0586], ["La", 0.0776, 0.205, 0.0504], ["O", 0.9339, 0.753, 0.8416], ["Al", 0.2896, 0.3363, 0.96], ["La", 0.3583, 0.2611, 0.2405], ["O", 0.7895, 0.7993, 0.4334], ["La", 0.6454, 0.6113, 0.4126], ["O", 0.6264, 0.7406, 0.2571], ["O", 0.5618, 0.2875, 0.2097], ["O", 0.9239, 0.3096, 0.9325], ["La", 0.9357, 0.8418, 0.5997], ["La", 0.1601, 0.9272, 0.2366], ["O", 0.4818, 0.1554, 0.3931], ["O", 0.2096, 0.2425, 0.8707], ["Al", 0.9289, 0.7265, 0.9886], ["O", 0.045, 0.392, 0.4038], ["Al", 0.9236, 0.541, 0.5813], ["O", 0.7796, 0.5557, 0.2506], ["O", 0.8937, 0.2023, 0.3438], ["O", 0.057, 0.9607, 0.7075], ["O", 0.7834, 0.7089, 0.032], ["O", 0.839, 0.6504, 0.6476], ["Al", 0.4608, 0.009, 0.3558], ["Al", 0.69, 0.914, 0.4708], ["La", 0.1703, 0.5638, 0.1542], ["Al", 0.1063, 0.6622, 0.4166], ["O", 0.445, 0.6319, 0.8259], ["Al", 0.4741, 0.5934, 0.6857], ["La", 0.7796, 0.4793, 0.0633], ["O", 0.2251, 0.5587, 0.4022], ["O", 0.5647, 0.8697, 0.0033], ["O", 0.5799, 0.1102, 0.0263], ["La", 0.032, 0.4619, 0.8631], ["Al", 0.8864, 0.9785, 0.1035], ["O", 0.4011, 0.2671, 0.0427], ["Al", 0.0101, 0.2883, 0.3008], ["O", 0.7242, 0.1927, 0.8311], ["O", 0.4529, 0.2334, 0.7805]]}, "run_times": ["r²SCAN and HSE06 on the channel in our DFT code, 2 runs (3 to 12 atoms): 8 to 30 s each on 16 vCPUs (AMD EPYC, Intel Xeon).", "melt, quench and vibrations of the glass with PET-MAD, 6 runs (105 atoms): 1,071 to 1,302 s each on 4 vCPUs (Intel Xeon).", "r²SCAN relaxation of the glass in our DFT code, 6 runs (105 atoms): 210 to 512 s each on 16 vCPUs (AMD EPYC, Intel Xeon).", "levels of the glass in our DFT code, once with HSE06 and twice with dielectric-dependent PBE0, 6 runs (105 atoms): 208 to 375 s each on 16 vCPUs (AMD EPYC).", "melt and quench of the film with PET-MAD, 16 runs (132 atoms): 715 to 2,757 s each on 4 vCPUs (AMD EPYC, Intel Xeon).", "relaxation of the sheet on the film with PET-MAD and D3, 16 runs (168 atoms): 293 to 1,116 s each on 4 vCPUs (AMD EPYC, Intel Xeon).", "r²SCAN+rVV10 relaxation of the stack in our DFT code, 16 runs (168 atoms): 71 to 252 s each on 16 vCPUs (AMD EPYC, Intel Xeon)."]}